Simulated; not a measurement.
{"formula": "LiAlBr4", "space_group": "P-42c", "property": "relaxed structure and formation energy", "method": {"name": "r²SCAN+rVV10", "program": "dft"}, "notes": ["A learned potential took the relaxation's first steps, and DFT finished it. No distortion of lower symmetry was looked for, except any that an order of spins or orbitals brings, so the crystal may be unstable against one.", "The hull is built from a list of measured and predicted phases of these elements, in the same method. Most of those were relaxed by a learned potential and then loosely by DFT, which in a few left the potential's cell as it was.", "The formation energy is relative to bcc Li, fcc Al and solid Br₂.", "The gap of a halide in r²SCAN+rVV10 is typically 25 to 35% too narrow, by our tests."], "structure": {"cell": {"a": 5.775, "c": 10.724}, "sites": [["Li", "2e", 0, 0, 0], ["Al", "2b", 0.5, 0, 0.25], ["Br", "8n", 0.2413, 0.2736, 0.6282]], "relaxed_in": "r²SCAN+rVV10", "before_relaxation": {"source": "a calculated one, made by putting other elements into a structure from the Materials Project or the Crystallography Open Database and relaxing it with the learned potential PET-OMat", "space_group": "P-42c", "cell": {"a": 6.069, "c": 11.04}, "sites": [["Li", "2e", 0, 0, 0], ["Al", "2b", 0.5, 0, 0.25], ["Br", "8n", 0.2246, 0.2796, 0.6283]]}}, "values": {"formation_energy_eV_per_atom": -1.433, "energy_above_hull_meV_per_atom": 7, "cohesive_energy_eV_per_atom": 3.31, "band_gap_eV": 4.97, "gap_is_direct": false, "least_direct_gap_eV": 5.23, "density_g_per_cm3": 3.28, "volume_Å3_per_atom": 29.8, "magnetic_order": "none", "dimensions_of_bonding": 3, "is_polar": false, "nearest_neighbours_Å": {"Al–Br": 2.31, "Li–Br": 2.52}, "neighbours": {"Li": "4 Br at 2.52 Å [LiBr₄ tetrahedron, angles 107 to 114°]", "Al": "4 Br at 2.31 Å [AlBr₄ tetrahedron]", "Br": "1 Al at 2.31 Å and 1 Li at 2.52 Å"}, "shortest_distances_of_other_pairs_Å": {"Li–Al": 3.94}, "lowest_mixture_of_other_formulas": [{"formula": "AlBr3", "space_group": "C2/m", "share_of_atoms": 0.667, "formation_energy_eV_per_atom": -1.246, "structure_is_by_analogy": true}, {"formula": "LiBr", "space_group": "Fm-3m", "share_of_atoms": 0.333, "formation_energy_eV_per_atom": -1.736, "structure_is_from": "the Materials Project"}], "energy_above_that_mixture_meV_per_atom": -23}, "notes_on_the_results": {"notes": ["Through its 4 Br, Li shares corners with 4 Al. Through its 4 Br, Al shares corners with 4 Li.", "The crystal lies 7 meV per atom above another structure of this formula, one built by analogy with a form of LiGaBr₄, in space group P2_1/c. That structure has a formation energy of −1.440 eV per atom and 27.9 Å³ per atom, and is listed with 24 atoms in its primitive cell. On its own mesh of k-points, that structure's gap is 5.1 eV in r²SCAN+rVV10.", "The AlBr₃ in the mixture lies 26 meV per atom below a measured form, which is in space group P2_1/c (COD 1557154).", "No moments survive from a start with parallel spins.", "The band gap is indirect, from M to Γ. The least direct gap lies at Γ."], "on_the_method": {"known_error": "On compounds with a large volume per atom in our tests, it missed measured formation enthalpies by 0.06 eV per atom and volumes by 1.7% on average. Its competing phases and elements may have used any of our builds. Put on one zero, their energies agreed within 0.13 meV per atom in nine of ten, but about one magnetic run in fifty ended in another state."}}, "run_times": {"relaxation_and_ground_state": ["The learned potential PET-MAD, first guess at the structure, which DFT may not use (12 atoms): 8 s on 4 vCPUs (AMD EPYC).", "r²SCAN+rVV10 single point, 2 runs (12 atoms): 21 s (128 k-points) and 24 s (36 k-points, spin-polarised) on 4 vCPUs (Intel Xeon).", "r²SCAN+rVV10 relaxation (12 atoms, 36 k-points, 6 steps): 27 s on 4 vCPUs (Intel Xeon).", "r²SCAN+rVV10 single point with band energies (12 atoms, 36 k-points, bands at 42 k-points): 6 s on 16 vCPUs (AMD EPYC).", "r²SCAN+rVV10 single point with band energies (12 atoms, 36 k-points, bands at 12 k-points): 18 s on 4 vCPUs (Intel Xeon).", "Together these used 8.1 vCPU-minutes."]}}